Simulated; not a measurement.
{"formula": "Cr2NiRh5", "space_group": "I4/mmm", "property": "electric field gradients and quadrupole couplings", "method": {"name": "r²SCAN", "program": "our DFT code", "known_error": "In our tests on 74 crystals, none a known magnet or with a U, 83 quadrupole couplings lay typically 10% from the measured ones, but small ones can be far off, and in four salts with nearly degenerate d orbitals Fe's Mössbauer splittings were mostly 1.6 to 3 times too large."}, "notes": ["The gradients are for atoms at rest. Vzz is the tensor's principal value of largest size. A coupling is the size of eQVzz/h, for the isotope's tabulated quadrupole moment Q (Stone, IAEA, INDC(NDS)-0833, 2021). A site's number counts its element's sites in the structure's order.", "The gradient at Ni is less sure than the known error says. In our repeats of gradients over 0.3 × 10²¹ V/m² that passed our other checks, our DFT code's and VASP's sizes differed by over a quarter at 17 of 48 sites of Ni and 12 of 44 of Ir, against 4% of all others.", "The gradients are those of the magnetic state, whose order, uneven filling of the orbitals or slight distortion can give a site a gradient or an asymmetry that the structure's symmetry forbids. Where it makes a site's atoms differ, the largest is given. An NQR line leaves out the hyperfine field of that order, which would split it.", "The remaining notes are on the crystal's structure and ground state.", "r²SCAN puts the magnetic metals Cr, Fe and Co too low in energy beside many of their compounds, so one that has been made can seem unstable, most of all where that element is among its competing phases.", "r²SCAN can give a metal moments that are too large, or that the real one lacks, and can choose the wrong order."], "caution": "Some of these results are doubtful; see the notes after them.", "values": {"sites": {"Cr": {"Vzz_1e21_V_per_m2": 0.85, "asymmetry": 0.74, "Vzz_axis": "at right angles to c (towards a neighbouring Ni)", "isotope": "53Cr", "quadrupole_coupling_size_MHz": 3.09, "highest_NQR_line_MHz": 1.68}, "Ni": {"Vzz_1e21_V_per_m2": -1.25, "asymmetry": 0.0, "isotope": "61Ni", "quadrupole_coupling_size_MHz": 4.9, "highest_NQR_line_MHz": 2.45}, "Rh1": {"Vzz_1e21_V_per_m2": -2.76, "asymmetry": 0.0}, "Rh2": {"Vzz_1e21_V_per_m2": -2.36, "asymmetry": 0.47}}}, "structure": {"cell": {"a": 5.342, "c": 7.436}, "sites": [["Cr", "4c", 0, 0.5, 0], ["Ni", "2a", 0, 0, 0], ["Rh", "2b", 0, 0, 0.5], ["Rh", "8f", 0.25, 0.25, 0.25]], "relaxed_in": "r²SCAN", "starting_structure": "a calculated one from the Alexandria database"}, "ground_state": {"method": "r²SCAN", "program": "our DFT code", "energy_above_hull_meV_per_atom": 31, "magnetic_order": "ferrimagnetic", "kind_of_order_is_decided_in_this_method": false}, "notes_on_the_results": {"notes": ["By Löwdin's projections, Cr's d orbitals hold 4.93 electrons, and dxy + dx²−y² − (dxz + dyz)/2 − dz² is −0.01, with z along the axis of Vzz. These counts move charge from anions to cations, so they compare only between sites with like neighbours, and to about 0.03 electron. A positive imbalance makes Vzz more positive, but uneven p orbitals, which aren't counted, often outweigh it.", "At Ni, Rh1 and Rh2, a coarser mesh of k-points may change the gradient by up to a quarter, or by 0.04 × 10²¹ V/m² where it is small.", "The remaining notes are on the crystal's structure and ground state.", "The magnetic order is undecided, since the lowest states are too close to rank with confidence."]}, "run_times": {"this_property": ["Our DFT code, r²SCAN single point with electric field gradients, 2 runs (8 atoms, spin-polarised): 35 s (12×12×12 k-mesh) and 78 s (16×16×16 k-mesh) on 16 vCPUs (AMD EPYC).", "Our DFT code, r²SCAN single point (8 atoms, 10×10×10 k-mesh, spin-polarised): 83 s on 4 vCPUs (AMD EPYC).", "Together these used 36 vCPU-minutes."]}}